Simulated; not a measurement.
{"formula": "TaS2BrCl", "space_group": "P-1", "property": "spin–orbit splittings at the band edges", "method": {"name": "r²SCAN with spin–orbit coupling", "program": "dft", "known_error": "In our tests on 11 semiconductors with no atom heavier than tellurium, r²SCAN's split-off energies were typically 5% under the measured ones (in Carrier and Wei, arXiv:cond-mat/0403409), while its gaps are usually too narrow, and its spin splittings have had only one test against measurement (Sakano et al., arXiv:1205.3005)."}, "notes": ["The bands, and so the gap, were made self-consistent with spin–orbit coupling, with no atom moved.", "The crystal has an inversion, which with time reversal keeps every level twofold, so no band's spins are split.", "Coordinates of k are in the reciprocal axes of the conventional cell.", "The remaining notes are on the crystal's structure and ground state.", "The gap in r²SCAN+rVV10 is typically 20 to 30% too narrow, by our tests."], "values": {"r²SCAN_gap_without_the_coupling_eV": 1.66, "r²SCAN_gap_with_the_coupling_eV": 1.64, "valence_top_at": "near k = (−0.32, 0.12, 0.51)", "conduction_bottom_at": "near k = (−0.46, 0.06, 0.33)", "valence_spin_splitting_meV": 0, "valence_spin_splitting_coefficient_α_eV_Å": 0, "conduction_spin_splitting_meV": 0, "conduction_spin_splitting_coefficient_α_eV_Å": 0}, "structure": {"cell": {"a": 6.38, "b": 6.407, "c": 7.236, "alpha": 64.44, "beta": 86.74, "gamma": 61.31}, "sites": [["Ta", "2i", 0.2468, 0.122, -0.0005], ["S", "2i", 0.43, 0.1599, 0.6818], ["S", "2i", 0.4707, 0.7937, 0.865], ["Br", "2i", 0.0346, 0.6621, 0.7576], ["Cl", "2i", 0.1337, 0.7681, 0.2207]], "relaxed_in": "r²SCAN+rVV10", "starting_structure": "a calculated one, made by putting other elements into a structure from the Materials Project or the Crystallography Open Database and relaxing it with the learned potential PET-OMat"}, "ground_state": {"method": "r²SCAN+rVV10", "program": "dft", "energy_above_hull_meV_per_atom": 25, "magnetic_order": "none"}, "notes_on_the_results": {"notes": ["Without the coupling, neither edge is a threefold level that lies clear of the other bands, so no split-off energy is given."]}, "run_times": {"this_property": ["r²SCAN single point (10 atoms, 48 k-points): 11 s on 4 vCPUs (Intel Xeon).", "r²SCAN single point (10 atoms, 180 k-points): 14 s on 16 vCPUs (Intel Xeon).", "r²SCAN single point with band energies (10 atoms, 48 k-points, bands at 197 k-points): 13 s on 16 vCPUs (Intel Xeon).", "r²SCAN single point with band energies, 3 runs (10 atoms, 48 k-points): from 14 s (bands at 15 k-points) to 20 s (bands at 59 k-points) on 4 vCPUs (Intel Xeon), summing to 50 s.", "r²SCAN+SOC single point with band energies (10 atoms, 48 k-points, with a search for the band edges over many further k-points): 21 s on 16 vCPUs (Intel Xeon).", "Together these used 17 vCPU-minutes."]}}